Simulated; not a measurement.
{"formula": "CuPtAsS2", "space_group": "Cmc2_1", "property": "orbital make-up of the electronic states", "method": {"name": "r²SCAN, with Löwdin's projections of the states", "program": "our DFT code", "known_error": "In our tests on 61 crystals, our DFT code and VASP agreed within 0.05 eV on a centre and 1 point on a share nine times in ten, but another choice of orbitals often changes a share by 10 to 60% of itself, and typically moves a centre by 0.1 eV, or by 0.3 for an early metal's d and 0.7 for a metal's p."}, "notes": ["Our DFT code projects the states on free atoms' orbitals, made orthogonal by Löwdin's method, and our own script averages over energy, so counts and shares are approximate.", "A shell's centre is the mean energy of the middle 80% of its filled states, over all its element's atoms, and its marks are the means around their 10% and 90% points. Its count includes its share of the bonds, so a formally empty shell has one too.", "Energies are from the Fermi level, and states are counted down to −12 eV, or −17 for As 4s, As 4p and S 3p. A shell may have gaps between its marks, so its centre is a mean and needn't be a level. Weight in a distant band can pull a mark far out, and the centre too.", "Densities of states are of both spins, and are converged to about 5%, except beside narrow peaks and in dips. Those at the Fermi level are averaged over about 0.1 eV, so beside a steep edge they take in its tail.", "The rest of the states lies in shells that aren't named, such as most elements' outer s, or in no orbital, as between the atoms. Most metals' empty p shells aren't projected on, so their neighbours' counts and shares take in part of that weight.", "These states are calculated without spin–orbit coupling, which would split Pt 5d.", "The remaining notes are on the crystal's structure and ground state.", "r²SCAN puts Cu's and Ag's filled d levels too high, so such a compound's gap is typically 0.6 to 1.1 eV too narrow, and can close."], "structure": {"cell": {"a": 3.767, "b": 15.83, "c": 5.87}, "sites": [["Cu", "4a", 0, 0.0514, 0], ["Pt", "4a", 0, 0.3236, -0.013], ["As", "4a", 0, 0.2673, 0.5964], ["S", "4a", 0, 0.0822, 0.3752], ["S", "4a", 0, 0.383, 0.3662]], "relaxed_in": "r²SCAN", "starting_structure": "a measured one from the Crystallography Open Database"}, "values": {"filled_shells": {"Cu 3d": {"electrons_per_atom": 9.7, "centre_eV": -2.48, "lower_mark_eV": -4.3, "upper_mark_eV": -1.1}, "Pt 5d": {"electrons_per_atom": 8.5, "centre_eV": -4.84, "lower_mark_eV": -6.9, "upper_mark_eV": -3.0}, "As 4s": {"electrons_per_atom": 1.7, "centre_eV": -12.22, "lower_mark_eV": -15.5, "upper_mark_eV": -6.3}, "As 4p": {"electrons_per_atom": 3.2, "centre_eV": -5.15, "lower_mark_eV": null, "upper_mark_eV": -1.9}, "S 3p": {"electrons_per_atom": 4.6, "centre_eV": -4.47, "lower_mark_eV": -7.1, "upper_mark_eV": -1.1}}, "states_at_the_fermi_level_per_eV_per_atom": 0.036, "mean_states_per_eV_per_atom_in_ranges_from_the_fermi_level": {"−1.5 to 0 eV": 0.47, "−0.3 to 0 eV": 0.04, "0 to 0.3 eV": 0.2, "0 to 1.5 eV": 0.26}, "shares_at_the_fermi_level_percent": {"S 3p": 35, "Pt 5d": 26, "Cu 3d": 14, "As 4p": 9, "As 4s": 8, "the rest": 9}, "states_at_the_fermi_level_per_eV_per_atom_of_its_element": {"Cu 3d": 0.024, "Pt 5d": 0.046, "As 4s": 0.014, "As 4p": 0.016, "S 3p": 0.032}}, "ground_state": {"method": "r²SCAN", "program": "our DFT code", "energy_above_hull_meV_per_atom": 0, "magnetic_order": "none"}, "notes_on_the_results": {"notes": ["Part of As 4p lies far down, among the s bands, which pull its lower mark down to −9.1 eV, so that isn't given as a value.", "Within 1.5 eV of the Fermi level the density of states, per eV and atom and averaged over about 0.1 eV, is highest (0.87) at −0.80 eV. It stays above half of that from −2.63 to −0.53 eV. Within 1.5 eV of the Fermi level it is lowest (0.027) at −0.05 eV."]}, "run_times": {"this_property": ["Our DFT code, r²SCAN single point with density of states (10 atoms, 600 k-points, 3,564-point k-mesh for the density of states): 50 s on 16 vCPUs (AMD EPYC)."]}}